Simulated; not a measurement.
{"formula": "GaPSe3S", "space_group": "P1", "property": "infrared spectrum", "method": {"name": "r²SCAN+rVV10, from the harmonic vibrations at Γ and the Born charges, with the response to a field in r²SCAN", "program": "dft", "known_error": "In our tests of r²SCAN on 200 measured infrared and Raman lines of 41 crystals, half of the frequencies were within 1.6% and nine in ten within 7%, soft ones worst, but no intensity was compared with a measurement."}, "notes": ["By symmetry, the optical modes are 15A, seen in both Raman and infrared spectra.", "Only a few kinds of bond are examined in naming a mode's motion, so it may also stretch others.", "The lines are at their harmonic, transverse frequencies. Stability away from Γ wasn't calculated. Intensities are areas, averaged over directions and for a mole of the formula as it's written. A relative one has the largest as 100. Only the main shares of the kinetic energy are given.", "The remaining notes are on the crystal's structure and ground state.", "The gap in r²SCAN+rVV10 is typically 20 to 30% too narrow, by our tests."], "structure": {"cell": {"a": 5.661, "b": 5.732, "c": 6.074, "alpha": 118.14, "beta": 116.98, "gamma": 89.82}, "sites": [["Ga", "1a", 0, 0, 0], ["P", "1a", 0.2413, 0.7492, 0.5071], ["Se", "1a", 0.3675, 0.405, 0.2536], ["Se", "1a", 0.5888, 0.1162, 0.7542], ["Se", "1a", 0.8767, 0.8496, 0.2528], ["S", "1a", 0.1428, 0.6465, 0.7424]], "relaxed_in": "r²SCAN+rVV10", "starting_structure": "a calculated one from the Open Quantum Materials Database"}, "values": {"infrared_active_lines": 15, "strongest_line_cm-1": 509, "its_intensity_km_per_mol": 381, "total_intensity_km_per_mol": 1631, "highest_polar_longitudinal_frequency_cm-1": 531, "lines": [{"frequency_cm-1": 63, "symmetry": "A", "relative_intensity": 2, "raman_active": true, "kinetic_energy": "Se 87%"}, {"frequency_cm-1": 77, "symmetry": "A", "relative_intensity": 4, "raman_active": true, "kinetic_energy": "Se 77%"}, {"frequency_cm-1": 106, "symmetry": "A", "relative_intensity": 5, "raman_active": true, "kinetic_energy": "Se 78%"}, {"frequency_cm-1": 131, "symmetry": "A", "relative_intensity": 13, "raman_active": true, "kinetic_energy": "Se 41%, Ga 31%, S 23%"}, {"frequency_cm-1": 140, "symmetry": "A", "relative_intensity": 3, "raman_active": true, "kinetic_energy": "Se 56%, Ga 30%"}, {"frequency_cm-1": 159, "symmetry": "A", "relative_intensity": 10, "raman_active": true, "kinetic_energy": "S 45%, Se 30%, Ga 17%"}, {"frequency_cm-1": 179, "symmetry": "A", "relative_intensity": 1, "raman_active": true, "kinetic_energy": "Se 87%"}, {"frequency_cm-1": 200, "symmetry": "A", "relative_intensity": 3, "raman_active": true, "kinetic_energy": "Se 59%, S 19%, Ga 17%"}, {"frequency_cm-1": 234, "symmetry": "A", "relative_intensity": 35, "raman_active": true, "kinetic_energy": "Se 59%, Ga 37%"}, {"frequency_cm-1": 254, "symmetry": "A", "relative_intensity": 41, "raman_active": true, "kinetic_energy": "Se 48%, Ga 47%"}, {"frequency_cm-1": 268, "symmetry": "A", "relative_intensity": 14, "raman_active": true, "kinetic_energy": "Se 46%, S 30%, P 16%"}, {"frequency_cm-1": 324, "symmetry": "A", "relative_intensity": 47, "raman_active": true, "kinetic_energy": "S 73%, Ga 20%"}, {"frequency_cm-1": 407, "symmetry": "A", "relative_intensity": 75, "raman_active": true, "kinetic_energy": "P 80%, Se 16%"}, {"frequency_cm-1": 432, "symmetry": "A", "relative_intensity": 75, "raman_active": true, "kinetic_energy": "P 81%, Se 17%"}, {"frequency_cm-1": 509, "symmetry": "A", "relative_intensity": 100, "raman_active": true, "kinetic_energy": "P 58%, S 40%", "motion": "stretches P–S"}]}, "ground_state": {"method": "r²SCAN+rVV10", "program": "dft", "energy_above_hull_meV_per_atom": 0, "magnetic_order": "none"}, "notes_on_the_results": {"notes": ["The Born charges, as means over directions and each element's atoms, are 2.74 for Ga, 2.71 for P, −1.26 for Se and −1.68 for S. A line's dipole needn't follow from the mean Born charges, since their principal values run from −2.08 to −0.53 for Se and from −2.72 to −1.11 for S."]}, "run_times": {"this_property": ["r²SCAN+rVV10 finite-difference Γ-point phonons with their ground state (6 atoms, 5×5×5 k-mesh): 52 s on 16 vCPUs (AMD EPYC).", "r²SCAN DFPT permittivity and Born charges with their ground state (6 atoms, 5×5×5 k-mesh, further k-points of its own for the field's response): 28 s on 16 vCPUs (AMD EPYC).", "Together these used 21 vCPU-minutes."]}}